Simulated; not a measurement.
{"subject": "Diffusion of one Ru adatom on Ru(0001) with Ta in a quarter of its top layer", "series": ["Adatoms on Ru(0001) with Ta in a quarter of its top layer, in which the adatom changes", "Ru adatoms on Ru(0001), with a solute in a quarter of its top layer, in which the solute changes"], "substrate": "The cell has Ru₆₀Ta₄ and one adatom, in 10.79 × 10.79 Å at 60°, and is 21.9 Å high. It was cut from the hcp crystal (a = 2.697 Å in r²SCAN+rVV10, and r²SCAN+rVV10's c/a of 1.577), with close-packed rows along x, and its lowest 32 atoms are held. The added element's arrangement is a chosen model, p(2×2), and wasn't compared with others, such as mixed, clustered or misfitted ones. The clean slab was relaxed in each semilocal method, also from one random shake, which found nothing lower by over 0.02 eV. No other reconstruction was tried, whatever the real face does.", "method": {"r²SCAN+rVV10": "Plane-wave PAW in the DFT code, with a cutoff of 450 eV (the middle of a smooth one), 3 × 3 k-points centred on Γ, Gaussian smearing of 0.15 eV extrapolated to zero, and a dipole correction. Spin is collinear, with a free moment. Each site and saddle is converged to 0.03 eV/Å on DFT's own forces, and each saddle's DFT curvature along its path is negative or nearly zero, unless a doubt says otherwise. Forces had an SCF tolerance of 1e-6 eV an atom, which is looser than the default. Each energy had the default, and the program's search for lower electronic states.", "PBEsol": "Converged in the same way at its own lattice constant (-0.2%), with a cutoff of 420 eV. Its points began at r²SCAN+rVV10's, and it had no search of its own for other sites or paths.", "RPBE": "Converged in the same way at its own lattice constant (+1.4%), with a cutoff of 420 eV. Its points began at r²SCAN+rVV10's, and it had no search of its own for other sites or paths.", "search": "The learned potential PET-MAD-S v1.6.0 and then PET-OMat-S v1.0.0, corrected to this case's 14 r²SCAN+rVV10 points, proposed the structures. From 9 unlike places it found 3 sites and traced 1 path between sites, and 5 exchanges with one surface atom, of which DFT followed the lowest if it came within about 0.6 eV of the hops. Every energy here is DFT's, but which sites a saddle joins, and the stability of each point in other directions, rest on that corrected potential. An exchange that DFT didn't follow can still end far below the adatom's lowest site.", "left_out": "The energies have no zero-point or thermal part, and no spin–orbit coupling. The cell is neutral, and the surface has no defects but those named."}, "known_errors": ["No measurement on a strained, capped, alloyed or partly covered metal was compared. Against 87 measured barriers on flat faces, mostly of metals, r²SCAN+rVV10's median error is 26% (0.08 eV), more often too high than too low, which misses our mark of 20%. Between cases that share an adatom or a substrate and differ by over 0.1 eV, it has the right order in 169 of 186 pairs, with a mean error of 47% of the mean difference. The measurements have errors too, and those of different laboratories sometimes differ severalfold. On the 67 that all three have, the median errors are 25% in r²SCAN+rVV10, 26% in PBEsol and 19% in RPBE.", "Against 26 measured adsorption energies of metal atoms, nearly all on metals, r²SCAN+rVV10's median error is 26% (0.53 eV; always guessing the measured median gives 15%), and it binds too strongly in 21. That misses our mark of 10%.", "A harder search from other starts, begun on another potential, was made for 24 random cases of this sort. It changed none of 31 barriers by over 0.03 eV, and 2 more had a value in only one of the searches. Rearranged structures are only met by chance, and it met one over 0.1 eV below the usual search's lowest in 1 of those cases. In one its lowest site was 1.6 eV (20%) higher.", "In 15 random cases on flat metals, two more layers with a finer k-mesh and more vacuum changed barriers by a mean of 0.01 eV (2% of their mean size) and at most 0.03 eV, and adsorption energies by a mean of 0.04 eV (1% or less of their mean size) and at most 0.14 eV. In 1 case the larger cell gave no barrier. In one more the two cells' lowest sites were unlike structures, 2.8 eV apart.", "In 11 random cases on flat metals, a wider cell changed barriers by a mean of 0.01 eV (3% of their mean size) and at most 0.07 eV, and adsorption energies by a mean of 0.04 eV (1% of their mean size) and at most 0.11 eV. In one more the two cells' lowest sites were unlike structures, 1.1 eV apart."], "meanings": "An adsorption energy is from the clean slab and the free atom, and is negative where the atom binds. A barrier for hopping is the highest saddle on the lowest route that was found from the adatom's lowest site to a copy of it, less that site's energy. A structure counts as rearranged, and not as a site, if an atom of the slab has left its place, or if the adatom lies over 2 Å below where it would touch the slab from above (by covalent radii).", "energies_eV": {"barrier for hopping, in the easiest direction": {"r²SCAN+rVV10": 0.537, "PBEsol": 0.595, "RPBE": 0.469}, "adsorption energy": {"r²SCAN+rVV10": -5.568, "PBEsol": -6.567, "RPBE": -5.069}}, "agreement_between_methods": ["The barrier for hopping spans 0.126 eV among these 3 methods, or 24% of their mean size.", "The adsorption energy spans 1.498 eV among these 3 methods, or 26% of their mean size.", "They agree on the sign of each energy that more than one of them gives."], "rates_per_second": {"about": "At 25, 100, 250 and 400 °C, for crossing one copy of that saddle from the site that its barrier counts from, by transition-state theory with no tunnelling or recrossing. Every method takes r²SCAN+rVV10's prefactors, which treat the adatom alone, on a held slab, as a quantum harmonic oscillator. The prefactors haven't been checked against measurements, and an error of 0.1 eV in a barrier changes a rate 49-fold at 25 °C and 5.6-fold at 400 °C.", "hopping, in the easiest direction": {"prefactor": "2.6e12, 2.6e12, 2.6e12, 2.6e12 (from vibrations of 3.0, 3.1 and 5.1 THz at the site, and 3.3 and 5.6 THz across the saddle)", "r²SCAN+rVV10": "2.2e3, 1.5e5, 1.7e7, 2.5e8", "PBEsol": "2.3e2, 2.4e4, 4.8e6, 9.1e7", "RPBE": "3.1e4, 1.2e6, 7.9e7, 8.0e8", "fastest_over_slowest": "1.3e2, 50, 16, 8.8"}}, "routes_in_r²SCAN+rVV10": {"barrier for hopping, in the easiest direction": "Routes of this height span the whole plane. On the corrected potential one of them has 2 moves, of 2.7 and 2.7 Å, and advances by (-2.7, -4.7) Å."}, "sites_and_saddles_in_r²SCAN+rVV10": {"lowest site": {"place": "an hcp hollow (above an atom of the second layer)", "nearest_neighbours_A": "3 Ru at 2.41", "height_over_the_clean_slab's_outermost_atom_A": 1.73, "most_displaced_atom_of_the_slab": "Ru, by 0.10 Å", "adatom's_Bader_charge_e": -0.08, "adatom's_Hirshfeld_moment_muB": 1.47, "cell's_moment_muB": 0.88, "change_in_the_work_function_eV": -0.45, "atoms_around_the_adatom_A": "Ru 0.00 0.00 0.00; Ru 1.41 -0.82 -1.77; Ru -1.41 -0.81 -1.77; Ru 0.00 1.63 -1.77; Ta 2.70 1.56 -1.71; Ta 0.00 -3.12 -1.71; Ta -2.70 1.56 -1.71; Ru 0.00 0.00 -3.90"}, "saddle of the hop": {"energy_over_the_lowest_site_eV": 0.537, "place": "0.3 Å from a bridge", "nearest_neighbours_A": "1 Ru at 2.35, 1 Ta at 2.40", "height_over_the_clean_slab's_outermost_atom_A": 1.84, "most_displaced_atom_of_the_slab": "Ta, by 0.14 Å", "adatom's_Bader_charge_e": -0.26, "adatom's_Hirshfeld_moment_muB": 1.23, "cell's_moment_muB": 1.56, "change_in_the_work_function_eV": -0.42, "adatom's_rough_share_of_the_motion_along_the_path": 0.95, "atoms_around_the_adatom_A": "Ru 0.00 0.00 0.00; Ru 1.25 0.24 -1.97; Ta -1.61 0.25 -1.76; Ru -0.15 -2.04 -1.87; Ru -0.16 2.56 -1.90; Ru 2.54 -2.09 -1.95; Ru -2.88 -2.11 -1.95; Ru 2.56 2.59 -1.95; Ru -0.17 1.02 -4.05"}, "other site 1": {"energy_over_the_lowest_site_eV": 0.14, "place": "an hcp hollow (above an atom of the second layer)", "nearest_neighbours_A": "2 Ru at 2.39, 1 Ta at 2.43", "height_over_the_clean_slab's_outermost_atom_A": 1.73, "most_displaced_atom_of_the_slab": "Ta, by 0.11 Å", "adatom's_Bader_charge_e": -0.31, "adatom's_Hirshfeld_moment_muB": 0.0, "change_in_the_work_function_eV": -0.41, "atoms_around_the_adatom_A": "Ru 0.00 0.00 0.00; Ru 1.29 -0.90 -1.80; Ru -0.14 1.56 -1.80; Ta -1.55 -0.90 -1.65; Ru 2.58 1.49 -1.82; Ru -0.13 -3.20 -1.82; Ru -2.83 1.49 -1.82; Ru -0.14 -0.08 -3.94"}}, "clean_surface": {"work_function_eV": {"r²SCAN+rVV10": 5.1, "PBEsol": 5.06, "RPBE": 4.75}, "top_layer's_d_band_centre_from_the_Fermi_level_eV": {"r²SCAN+rVV10": {"Ru": -1.41, "Ta": 0.66}}}, "free_atom": {"moment_muB": {"r²SCAN+rVV10": 4.0, "PBEsol": 4.0, "RPBE": 4.0}}, "notes_on_the_results": {"doubts": ["The methods give the adatom unlike spins at its lowest site, with 1.5 μB in r²SCAN+rVV10, 0.0 μB in PBEsol and 0.0 μB in RPBE."]}, "run_times": ["r²SCAN+rVV10 relaxation of a bulk metal in the DFT code (2 atoms): 12 s on 8 vCPUs (AMD EPYC).", "r²SCAN+rVV10 relaxation of a clean slab (64 atoms): 1,014 s on 16 vCPUs (AMD EPYC).", "search for sites and paths on the learned potential PET-MAD-S v1.6.0 (65 atoms): 353 s on 8 vCPUs (AMD EPYC).", "r²SCAN+rVV10 single points that steer the search in the DFT code, 3 runs (65 atoms): 200 to 376 s each on 16 vCPUs (AMD EPYC).", "search for sites and paths on the learned potential PET-OMat-S v1.0.0, corrected to the DFT points so far, 2 runs (65 atoms): 181 to 234 s each on 8 vCPUs (AMD EPYC).", "r²SCAN+rVV10 points that settle a minimum, and its search for lower states, in the DFT code, 2 runs (65 atoms): 757 to 2,122 s each on 16 vCPUs (AMD EPYC).", "r²SCAN+rVV10 points that settle a saddle, and its search for lower states, in the DFT code (65 atoms): 1,113 s on 16 vCPUs (AMD EPYC).", "r²SCAN+rVV10 single point of a clean slab, with the search for lower states, in the DFT code (64 atoms): 1,600 s on 16 vCPUs (AMD EPYC).", "r²SCAN+rVV10 states of a free atom in the DFT code (1 atoms): 40 s on 8 vCPUs (AMD EPYC).", "r²SCAN+rVV10 single points for the adatom's vibrations in the DFT code, 2 runs (65 atoms): 649 to 820 s each on 16 vCPUs (AMD EPYC).", "PBEsol relaxation of a bulk metal in the DFT code (2 atoms): 8 s on 8 vCPUs (AMD EPYC).", "PBEsol relaxation of a clean slab, 2 runs (64 atoms): 28 to 342 s each on 16 vCPUs (AMD EPYC, Intel Xeon).", "PBEsol single point of a clean slab, with the search for lower states, in the DFT code (64 atoms): 328 s on 16 vCPUs (AMD EPYC).", "PBEsol states of a free atom in the DFT code (1 atoms): 14 s on 8 vCPUs (AMD EPYC).", "PBEsol points that settle a minimum, and its search for lower states, in the DFT code, 2 runs (65 atoms): 406 to 533 s each on 16 vCPUs (AMD EPYC).", "PBEsol points that settle a saddle, and its search for lower states, in the DFT code (65 atoms): 629 s on 16 vCPUs (AMD EPYC).", "RPBE relaxation of a bulk metal in the DFT code (2 atoms): 8 s on 8 vCPUs (AMD EPYC).", "RPBE relaxation of a clean slab, 2 runs (64 atoms): 29 to 352 s each on 16 vCPUs (AMD EPYC).", "RPBE single point of a clean slab, with the search for lower states, in the DFT code (64 atoms): 360 s on 16 vCPUs (AMD EPYC).", "RPBE states of a free atom in the DFT code (1 atoms): 16 s on 8 vCPUs (AMD EPYC).", "RPBE points that settle a minimum, and its search for lower states, in the DFT code, 2 runs (65 atoms): 422 to 549 s each on 16 vCPUs (AMD EPYC, Intel Xeon).", "RPBE points that settle a saddle, and its search for lower states, in the DFT code (65 atoms): 786 s on 16 vCPUs (AMD EPYC)."]}